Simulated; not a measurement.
{"defect": "N in place of O", "place": "0.9 Å into the monoclinic HfO₂ from interface 2, monoclinic HfO₂(001) over amorphous SiO₂", "stack": "monoclinic HfO₂(001) on amorphous SiO₂", "series": ["N on the O site in a stack of monoclinic HfO₂(001) on amorphous SiO₂, by its depth at interface 2, monoclinic HfO₂(001) over amorphous SiO₂"], "model": "The clean cell has 267 atoms and is 11.5 × 11.6 Å in the plane. It repeats 13 Å of monoclinic HfO₂ and 14 Å of amorphous SiO₂, with no vacuum. The periodic stack has 13 Å of monoclinic HfO₂(001), at its own lattice, and 14 Å of amorphous SiO₂, with two abrupt interfaces and no hydrogen. The glass was melted and quenched between the crystal's faces, with springs to keep the crystal whole, on the learned potential NEP89, and then annealed on the learned potential PET-MAD, while a restraint kept the layers from polarising along the normal. This one was chosen from 8 that r²SCAN relaxed, by their energies, gaps, built-in fields and odd coordinations. r²SCAN aged it by keeping whichever of 377 local disturbances lowered it, and relaxed its atoms and its period. It is one model of many possible local structures.", "method": "Plane-wave PAW DFT in our DFT code, with waves that fade out about a cutoff of 510 eV and end at 561, the one k-point (¼, ¼, ¼) and 0.01 eV of Gaussian smearing. The meta-GGA r²SCAN and the screened hybrid HSE06 each relaxed all the atoms, at a fixed lattice. The learned potential PET-MAD, which knows no charge, relaxed 44 starts near this site and proposed 11 forms. Rough neutral single points, and then the relaxed states' orbitals, suggested which charges could be stable with the Fermi level between about -0.6 and 6.9 eV on HSE06's scale below. No charge past ±4 was tried, nor past ±2 in a cell that differs from the clean one only by an O atom or an added H. This case is an exception, as its search went on to +5. r²SCAN relaxed the likeliest forms, and some that were built by rule, with the charge +5, +4, +3, +2, +1, 0, −1, −2 or −3. In each charge that it held, it also relaxed any new form among the lowest two that another learned potential found from those forms and 32 or more distortions. That search had two rounds, whose starts and forms are counted together, repeats included. The second had more and other distortions, and handed up to twice as many forms to r²SCAN. At the last, a form with another O on the guest's site also counted if the guest was near that site and bonded to that O, or about as near as in the form that it replaced. HSE06 relaxed the lowest of them and further starts, with the charge +5, +4, +3, +2, +1, 0 or −1. Each charge's lowest state was then solved again, in every functional, with a free spin and a search for lower electronic states. A charge counts only if it stays at the defect. Its periodic images are removed by this study's own solution of Komsa and Pasquarello's model, with a Gaussian charge and a fitted dipole between layers of calculated permittivity, lined up at the far atoms. As a check, HSE06 relaxed each state again in a cell of twice the area, without that search. A layer's band edges are calculated apart, in the same functional on a k-mesh, and lined up by the potential at its inner atoms. They are the bulk material's, and lack a thin layer's confinement, though a monolayer's are those of the lone sheet. A crystal's have r²SCAN's shift from spin–orbit coupling, which nothing else has, and a glass's lie in the tails of its bands. No energy has vibrations or temperature.", "known_errors": "Against 10 measured levels of dangling bonds at Si and SiC under SiO₂, HSE06 was 0.58 eV off on average (28% of the gap). That failed our check, as it did no better between like cases than predicting no change. On Si its +1/0 levels were on average 0.31 eV too low (28%), and its 0/−1 levels 0.13 eV too high (12%). On SiC those of a C adatom over a second-layer C, which may not be the measured centre, were 2.01 eV too high (62%). Against 46 measured levels of main-group defects in bulk crystals, placed in the middle of such stacks' channels, HSE06 gave a value for 43, and was 0.13 eV off on average (7% of the gap). That missed our marks, but beat predicting no change between like cases. Against 24 measured levels of transition metals placed likewise, HSE06 was 0.18 eV off on average (13% of the gap). That passed our check. Against 9 measured levels in insulators, which are less surely assigned, HSE06 gave a value for 7, and was 0.54 eV off on average (8% of the insulator's calculated gap), mostly too low. That missed our marks, but beat predicting no change between like cases. Against 36 measured valence offsets at insulators, HSE06 was 0.73 eV off on average (36% of their size), mostly too low. That missed our marks, but beat predicting no change between like cases. HSE06's isotropic hyperfine couplings were a median of 22% from 9 measured ones. That missed our marks, but beat predicting no change between like cases. This stack's HSE06 barrier for holes from monoclinic HfO₂ into amorphous SiO₂, as a mean over its interfaces, is 0.44 eV (43%) under the median of 2 laboratories' measurements. A 4×4 k-mesh moved r²SCAN's formation energies of seven defects by up to 0.03 eV (about 1%) in a stack on Si that is 12 Å wide, and a Si vacancy's by 0.18 eV (about 5%) in one of 11 Å. The search for forms had one round unless the method says two, and it can miss a lower one, above all in a glass. After one round, a harder search put some charge over 0.1 eV lower in r²SCAN in 18 of 70 random defects, by 0.55 eV on average (19% of those formation energies) and up to 1.3. After two, a third round did so in 8 of 50 others, by 0.47 eV on average (23% of those formation energies) and up to 1.0. A state with fewer than two unpaired electrons had our DFT code's light search for lower electronic states, and its standard one lowered none of 180 such states. In 139 defects, VASP's r²SCAN levels on the same structures differed by 0.02 eV on average (0.8% of the first layer's HSE06 gap).", "notes": ["In HSE06 these atoms have left their sites in the clean stack, by up to 3.0 Å: in charge +5, O203; in charge +2, O143 and O234. The energies and levels of such a charge include that rearrangement.", "A cell of twice the area moves HSE06's energy of charge +4 by -0.18 eV and +3 by -0.23 eV, so the values aren't converged to better than that.", "In a cell of twice the area, charge +5 relaxed to other bonds, which is part of its change there."], "conventions": "Edges, levels and orbitals count from each functional's own valence edge of monoclinic HfO₂, where that layer comes nearest to the defect. A formation energy has the Fermi level there, and exchanges atoms with N₂ molecules and O₂ molecules. Atoms keep their numbers in the clean stack. The near atoms' places count from the defect's centre, with z across the layers. Each is at its periodic image nearest that, so a bond may cross the cell's edge. An IAO charge is an atom's charge in our DFT code's intrinsic atomic orbitals. A distortion includes any shift of whole layers against each other, which so small a cell can exaggerate.", "the_site_in_the_clean_stack_in_HSE06": {"atoms": [{"atom": "O131", "bonds_angstrom": ["Hf 1.913", "Hf 1.932"], "bond_angles_degrees": [136.0], "iao_charge": -0.69}]}, "band_edges_eV": {"HSE06": {"monoclinic HfO₂": {"valence": 0.0, "conduction": 5.68}, "amorphous SiO₂": {"valence": -0.61, "conduction": 6.86}}, "HISS": {"monoclinic HfO₂": {"valence": 0.0, "conduction": 6.51}, "amorphous SiO₂": {"valence": -0.67, "conduction": 7.87}}, "TASK": {"monoclinic HfO₂": {"valence": 0.0, "conduction": 5.51}, "amorphous SiO₂": {"valence": -0.54, "conduction": 7.96}}, "r²SCAN": {"monoclinic HfO₂": {"valence": 0.0, "conduction": 4.58}, "amorphous SiO₂": {"valence": -0.5, "conduction": 5.86}}, "G₀W₀ from HSE06, in the bulk crystal, on HSE06's scale, with no like correction to the defect's levels": {"known_error": "G₀W₀'s edges aren't shown to be better than the hybrids'. It has no vertex terms or vibrations, its gap of Si is 1.41 eV, or 26% over the 1.12 measured at room temperature, and a start from r²SCAN made seven crystals' gaps 6 to 15% narrower.", "monoclinic HfO₂": {"valence": -0.84, "conduction": 5.76}}}, "lowest held charges as the Fermi level rises through the gap of monoclinic HfO₂": {"HSE06": ["+5", "+4", "+3", "+2", "+1", "−1"], "HISS": ["+5", "+4", "+3", "+2", "0", "−1"], "TASK": ["+5", "+4", "+3", "+2", "+1", "−1"], "r²SCAN": ["+4", "+3", "+2", "+1", "−1"]}, "charge_transition_levels": [{"charges": "+5/+4", "eV": {"HSE06": 0.65, "HISS": 0.94, "TASK": 0.21, "r²SCAN": -0.25}, "against monoclinic HfO₂": {"in the gap": ["HSE06", "HISS", "TASK"], "under the valence edge": ["r²SCAN"]}, "in_HSE06": {"both_charges_can_be_the_lowest": true, "mass_weighted_distortion_angstrom_root_u": 16.8, "note": "The two charges differ in their bonds, so the distortion and any relaxation energy include that rebonding, which may have a barrier.", "from the edges of monoclinic HfO₂, eV": {"over_valence": 0.65, "under_conduction": 5.04}, "from the edges of amorphous SiO₂, eV": {"over_valence": 1.26, "under_conduction": 6.22}, "at the fixed atoms of charge +5": {"vertical_level_eV": 2.98, "relaxation_energy_eV": 2.33}, "eV in a cell of twice the area": 0.46}}, {"charges": "+4/+3", "eV": {"HSE06": 0.87, "HISS": 1.24, "TASK": 0.22, "r²SCAN": 0.13}, "against monoclinic HfO₂": {"in the gap": ["HSE06", "HISS", "TASK", "r²SCAN"]}, "in_HSE06": {"both_charges_can_be_the_lowest": true, "mass_weighted_distortion_angstrom_root_u": 9.1, "note": "The two charges differ in their bonds, so the distortion and any relaxation energy include that rebonding, which may have a barrier.", "from the edges of monoclinic HfO₂, eV": {"over_valence": 0.87, "under_conduction": 4.81}, "from the edges of amorphous SiO₂, eV": {"over_valence": 1.48, "under_conduction": 5.99}, "at the fixed atoms of charge +4": {"vertical_level_eV": 2.93, "relaxation_energy_eV": 2.05}, "eV in a cell of twice the area": 0.82}}, {"charges": "+3/+2", "eV": {"HSE06": 1.7, "HISS": 2.29, "TASK": 1.09, "r²SCAN": 0.89}, "against monoclinic HfO₂": {"in the gap": ["HSE06", "HISS", "TASK", "r²SCAN"]}, "in_HSE06": {"both_charges_can_be_the_lowest": true, "mass_weighted_distortion_angstrom_root_u": 20.5, "note": "The two charges differ in their bonds, so the distortion and any relaxation energy include that rebonding, which may have a barrier.", "from the edges of monoclinic HfO₂, eV": {"over_valence": 1.7, "under_conduction": 3.98}, "from the edges of amorphous SiO₂, eV": {"over_valence": 2.31, "under_conduction": 5.16}, "at the fixed atoms of charge +3": {"vertical_level_eV": 3.89, "relaxation_energy_eV": 2.19}, "eV in a cell of twice the area": 1.88}}, {"charges": "+2/+1", "eV": {"HSE06": 2.46, "HISS": 3.14, "TASK": 1.75, "r²SCAN": 1.66}, "against monoclinic HfO₂": {"in the gap": ["HSE06", "HISS", "TASK", "r²SCAN"]}, "in_HSE06": {"both_charges_can_be_the_lowest": true, "mass_weighted_distortion_angstrom_root_u": 14.1, "note": "The two charges differ in their bonds, so the distortion and any relaxation energy include that rebonding, which may have a barrier.", "from the edges of monoclinic HfO₂, eV": {"over_valence": 2.46, "under_conduction": 3.22}, "from the edges of amorphous SiO₂, eV": {"over_valence": 3.07, "under_conduction": 4.4}, "at the fixed atoms of charge +2": {"vertical_level_eV": 3.94, "relaxation_energy_eV": 1.48}, "at the fixed atoms of charge +1": {"vertical_level_eV": 0.68, "relaxation_energy_eV": 1.78}, "eV in a cell of twice the area": 2.48}}, {"charges": "+1/0", "eV": {"HSE06": 2.65, "HISS": 3.07, "TASK": 1.97, "r²SCAN": 1.77}, "against monoclinic HfO₂": {"in the gap": ["HSE06", "HISS", "TASK", "r²SCAN"]}, "in_HSE06": {"both_charges_can_be_the_lowest": false, "mass_weighted_distortion_angstrom_root_u": 8.5, "note": "The two charges differ in their bonds, so the distortion and any relaxation energy include that rebonding, which may have a barrier.", "from the edges of monoclinic HfO₂, eV": {"over_valence": 2.65, "under_conduction": 3.03}, "from the edges of amorphous SiO₂, eV": {"over_valence": 3.26, "under_conduction": 4.21}, "at the fixed atoms of charge +1": {"vertical_level_eV": 5.65, "relaxation_energy_eV": 3.0}, "at the fixed atoms of charge 0": {"vertical_level_eV": 0.73, "relaxation_energy_eV": 1.92}, "eV in a cell of twice the area": 2.68}}, {"charges": "+1/−1", "eV": {"HSE06": 2.57, "HISS": 3.16, "TASK": 1.84, "r²SCAN": 1.75}, "against monoclinic HfO₂": {"in the gap": ["HSE06", "HISS", "TASK", "r²SCAN"]}, "in_HSE06": {"both_charges_can_be_the_lowest": true, "mass_weighted_distortion_angstrom_root_u": 10.7, "note": "The two charges differ in their bonds, so the distortion and any relaxation energy include that rebonding, which may have a barrier.", "from the edges of monoclinic HfO₂, eV": {"over_valence": 2.57, "under_conduction": 3.11}, "from the edges of amorphous SiO₂, eV": {"over_valence": 3.18, "under_conduction": 4.29}, "eV in a cell of twice the area": 2.58}}, {"charges": "0/−1", "eV": {"HSE06": 2.48, "HISS": 3.25, "TASK": 1.71, "r²SCAN": 1.74}, "against monoclinic HfO₂": {"in the gap": ["HSE06", "HISS", "TASK", "r²SCAN"]}, "in_HSE06": {"both_charges_can_be_the_lowest": false, "mass_weighted_distortion_angstrom_root_u": 9.0, "note": "The two charges differ in their bonds, so the distortion and any relaxation energy include that rebonding, which may have a barrier.", "from the edges of monoclinic HfO₂, eV": {"over_valence": 2.48, "under_conduction": 3.2}, "from the edges of amorphous SiO₂, eV": {"over_valence": 3.09, "under_conduction": 4.38}, "at the fixed atoms of charge 0": {"vertical_level_eV": 4.03, "relaxation_energy_eV": 1.55}, "at the fixed atoms of charge −1": {"vertical_level_eV": 1.05, "relaxation_energy_eV": 1.43}, "eV in a cell of twice the area": 2.47}}], "U = E(q+1) + E(q−1) − 2E(q), in eV, by q": {"+4": {"HSE06": 0.23, "HISS": 0.3, "TASK": 0.01, "r²SCAN": 0.38}, "+3": {"HSE06": 0.83, "HISS": 1.04, "TASK": 0.86, "r²SCAN": 0.76}, "+2": {"HSE06": 0.76, "HISS": 0.85, "TASK": 0.66, "r²SCAN": 0.77}, "+1": {"HSE06": 0.19, "HISS": -0.07, "TASK": 0.23, "r²SCAN": 0.11}, "0": {"HSE06": -0.17, "HISS": 0.19, "TASK": -0.26, "r²SCAN": -0.03}}, "charge_states": [{"charge": "+5", "formation_energy_eV": {"HSE06": -2.66, "HISS": -4.93, "r²SCAN": 1.38}, "in_HSE06": {"net_spin_moment_mu_B": 0, "atoms": [{"atom": "N268", "bonds_angstrom": {"O143": 1.23, "O203": 1.232, "Hf7": 2.339}, "bond_angles_degrees": [110.3, 118.3, 130.4], "iao_charge": 0.34}, {"atom": "Hf8", "bonds_angstrom": {"O95": 2.016, "O126": 2.026, "O113": 2.091, "O234": 2.134, "O102": 2.189, "O212": 2.192}, "iao_charge": 1.6, "iao_charge_in_the_clean_stack": 1.6}, {"atom": "O143", "bonds_angstrom": {"N268": 1.23, "Hf2": 2.313}, "bond_angles_degrees": [115.3], "iao_charge": -0.32, "iao_charge_in_the_clean_stack": -0.7}, {"atom": "Si188", "bonds_angstrom": {"O262": 1.572, "O134": 1.612, "O132": 1.622, "O198": 1.777}, "bond_angles_degrees": [88.1, 100.7, 110.6, 110.8, 120.0, 125.9], "iao_charge": 1.85, "iao_charge_in_the_clean_stack": 1.82}, {"atom": "O203", "bonds_angstrom": {"N268": 1.232, "Hf4": 2.273}, "bond_angles_degrees": [121.2], "iao_charge": -0.33, "iao_charge_in_the_clean_stack": -0.83}], "new_bonds_angstrom": {"Hf2–O96": 2.1, "Hf4–O99": 2.44, "Hf7–N268": 2.34, "O143–N268": 1.23, "Si188–O198": 1.78, "O203–N268": 1.23}, "broken_bonds_angstrom": {"Hf8–O143": 3.3, "Si188–O203": 3.46}, "largest_move_of_a_host_atom_angstrom": {"within 5 Å": 1.94, "beyond": 0.59}, "localised_orbitals": [{"eV": 2.19, "spin": "both", "filling": 0.0, "share_on_the_near_atoms": 0.97, "largest_shares": {"N268": 0.43, "O143": 0.22, "O203": 0.2}}], "included_correction_for_periodic_images_eV": 1.69, "near_atoms_angstrom": {"O203": [-0.33, -0.36, -0.91], "N268": [0.83, -0.57, -0.53], "O99": [0.0, 0.44, 1.94], "Hf4": [-2.0, 0.06, 0.57], "Hf7": [1.59, 1.21, 0.79], "O143": [1.31, -1.68, -0.72], "O126": [-1.7, -1.91, 0.92], "O119": [2.34, -0.59, 1.68], "O209": [-2.28, 1.75, -0.71], "O125": [0.46, 2.82, 0.98], "O120": [-2.28, 1.6, 1.79], "O258": [2.59, 1.93, -0.84], "O102": [0.94, -2.86, 1.74], "Hf18": [0.82, -1.22, 3.27], "O134": [-1.14, -2.83, -2.19], "Hf2": [3.0, -2.29, 0.74], "Hf8": [-0.81, -3.73, 0.76], "O132": [-1.77, -0.54, -3.68], "O230": [3.17, -0.65, -2.68], "Si188": [-1.93, -2.13, -3.4], "O234": [0.05, -4.78, -0.88], "O95": [-1.97, -4.03, 2.38], "O212": [-2.56, -4.56, -0.26], "O198": [-0.8, -2.42, -4.75], "O262": [-3.45, -2.54, -3.38], "O113": [0.0, -5.46, 1.61]}}, "change of HSE06's formation energy in a cell of twice the area, eV": 0.0, "higher_forms_without_the_electronic_search": {"HSE06": [{"eV_higher": 0.32, "net_spin_moment_mu_B": 0, "new_bonds_angstrom": {"Hf2–O90": 2.19, "Hf2–O96": 2.12, "Hf4–O99": 2.37, "Hf7–N268": 2.74, "O143–N268": 1.16, "O203–N268": 1.4}, "broken_bonds_angstrom": {"Hf2–O143": 3.27, "Hf5–O239": 2.87, "Hf8–O143": 3.17}}], "r²SCAN": [{"eV_higher": 0.06, "net_spin_moment_mu_B": 0, "new_bonds_angstrom": {"Hf2–O90": 2.18, "Hf2–O96": 2.12, "Hf7–N268": 2.75, "O143–N268": 1.13}, "broken_bonds_angstrom": {"Hf2–O143": 3.22, "Hf8–O143": 3.07}}, {"eV_higher": 0.5, "net_spin_moment_mu_B": 0, "new_bonds_angstrom": {"Hf2–O96": 2.05, "Hf4–O99": 2.22, "Hf7–N268": 2.67, "O143–N268": 1.17, "O203–N268": 1.47}, "broken_bonds_angstrom": {"Hf2–O143": 2.84, "Hf5–O239": 2.87, "Hf8–O143": 3.18}}]}}, {"charge": "+4", "formation_energy_eV": {"HSE06": -2.02, "HISS": -3.99, "r²SCAN": 1.13}, "in_HSE06": {"net_spin_moment_mu_B": 1, "atoms": [{"atom": "N268", "bonds_angstrom": {"O143": 1.134, "Hf7": 2.488}, "bond_angles_degrees": [125.5], "iao_charge": 0.17}, {"atom": "O143", "bonds_angstrom": {"N268": 1.134, "Hf2": 2.826}, "bond_angles_degrees": [118.4], "iao_charge": -0.01, "iao_charge_in_the_clean_stack": -0.7}, {"atom": "Hf8", "bonds_angstrom": {"O95": 2.04, "O126": 2.051, "O113": 2.087, "O212": 2.161, "O234": 2.172, "O102": 2.257}, "iao_charge": 1.63, "iao_charge_in_the_clean_stack": 1.6}], "new_bonds_angstrom": {"Hf2–O90": 2.21, "Hf2–O96": 2.12, "Hf7–N268": 2.49, "O143–N268": 1.13}, "broken_bonds_angstrom": {"Hf8–O143": 3.28}, "largest_move_of_a_host_atom_angstrom": {"within 5 Å": 1.15, "beyond": 0.61}, "hirshfeld_spins": {"N268": 0.53, "O143": 0.34}, "hyperfine_couplings_MHz": [{"atom": "O143", "isotope": "O-17", "isotropic": -31.7, "principal_values": [-164.5, 32.0, 37.6]}, {"atom": "N268", "isotope": "N-14", "isotropic": 37.1, "principal_values": [2.2, 3.7, 105.4]}, {"atom": "Hf7", "isotope": "Hf-177", "isotropic": 54.8, "principal_values": [49.2, 49.6, 65.4]}, {"atom": "Hf2", "isotope": "Hf-177", "isotropic": 6.1, "principal_values": [5.2, 5.3, 7.7]}], "localised_orbitals": [{"eV": -0.88, "spin": "up", "filling": 1.0, "share_on_the_near_atoms": 0.45, "largest_shares": {"N268": 0.21, "O143": 0.14}}, {"eV": 1.95, "spin": "up", "filling": 0.0, "share_on_the_near_atoms": 0.97, "largest_shares": {"N268": 0.52, "O143": 0.32}}, {"eV": 2.33, "spin": "down", "filling": 0.0, "share_on_the_near_atoms": 0.97, "largest_shares": {"N268": 0.52, "O143": 0.3}}, {"eV": 2.79, "spin": "down", "filling": 0.0, "share_on_the_near_atoms": 0.95, "largest_shares": {"N268": 0.47, "O143": 0.28, "Hf7": 0.09}}], "included_correction_for_periodic_images_eV": 0.6, "near_atoms_angstrom": {"N268": [0.87, -0.55, -0.88], "Hf7": [1.48, 1.21, 0.78], "O203": [-1.54, -0.46, -1.37], "O143": [1.15, -1.64, -0.8], "O99": [0.1, 0.56, 2.19], "Hf4": [-2.31, 0.01, 0.4], "O126": [-1.79, -1.88, 0.98], "O119": [2.28, -0.58, 1.66], "O125": [0.26, 2.76, 0.87], "O209": [-2.55, 1.88, -0.72], "O258": [2.47, 1.95, -0.88], "O120": [-2.32, 1.57, 1.74], "O102": [0.86, -2.82, 1.75], "Hf18": [0.75, -1.15, 3.28], "Hf8": [-0.92, -3.71, 0.69], "O230": [2.94, -0.68, -2.48], "Hf2": [3.01, -2.43, 1.17], "O234": [-0.05, -4.87, -0.94], "O95": [-2.06, -4.02, 2.35], "O212": [-2.67, -4.5, -0.3], "O113": [-0.08, -5.39, 1.61]}}, "change of HSE06's formation energy in a cell of twice the area, eV": -0.18, "higher_forms_without_the_electronic_search": {"HSE06": [{"eV_higher": 0.15, "net_spin_moment_mu_B": 1, "new_bonds_angstrom": {"Hf2–O96": 2.05, "Hf4–O99": 2.32, "Hf7–N268": 2.51, "O143–N268": 1.14}, "broken_bonds_angstrom": {"Hf8–O143": 3.47}}], "r²SCAN": [{"eV_higher": 0.1, "net_spin_moment_mu_B": 1, "new_bonds_angstrom": {"Hf2–O96": 2.06, "Hf4–O99": 2.29, "Hf7–N268": 2.48, "Hf8–O134": 2.83, "O143–N268": 1.16}, "broken_bonds_angstrom": {"Hf8–O143": 3.46}}, {"eV_higher": 0.8, "net_spin_moment_mu_B": 1, "new_bonds_angstrom": {"Hf2–O96": 2.22, "Hf7–O203": 2.32, "Hf7–N268": 2.23, "O143–N268": 1.31, "Si188–O198": 1.78, "O203–N268": 1.39}, "broken_bonds_angstrom": {"Hf8–O143": 2.99, "Si188–O203": 4.04}}]}}, {"charge": "+3", "formation_energy_eV": {"HSE06": -1.15, "HISS": -2.74, "r²SCAN": 1.26}, "in_HSE06": {"net_spin_moment_mu_B": 2, "atoms": [{"atom": "N268", "bonds_angstrom": {"O143": 1.229, "Hf7": 2.219}, "bond_angles_degrees": [132.2], "iao_charge": -0.08}, {"atom": "O143", "bonds_angstrom": {"N268": 1.229, "Hf2": 2.207}, "bond_angles_degrees": [116.6], "iao_charge": -0.26, "iao_charge_in_the_clean_stack": -0.7}, {"atom": "Hf8", "bonds_angstrom": {"O95": 2.046, "O126": 2.05, "O113": 2.087, "O234": 2.146, "O212": 2.182, "O102": 2.222}, "iao_charge": 1.63, "iao_charge_in_the_clean_stack": 1.6}], "new_bonds_angstrom": {"Hf2–O96": 2.17, "Hf7–N268": 2.22, "O143–N268": 1.23}, "broken_bonds_angstrom": {"Hf8–O143": 3.24}, "largest_move_of_a_host_atom_angstrom": {"within 5 Å": 1.18, "beyond": 0.5}, "hirshfeld_spins": {"N268": 1.13, "O143": 0.54}, "hyperfine_couplings_MHz": [{"atom": "O143", "isotope": "O-17", "isotropic": -35.9, "principal_values": [-66.8, -53.7, 12.7]}, {"atom": "N268", "isotope": "N-14", "isotropic": 34.7, "principal_values": [-0.7, 51.1, 53.7]}, {"atom": "Hf2", "isotope": "Hf-177", "isotropic": 30.0, "principal_values": [27.9, 28.5, 33.6]}, {"atom": "Hf7", "isotope": "Hf-177", "isotropic": 22.4, "principal_values": [18.7, 20.3, 28.3]}], "localised_orbitals": [{"eV": -0.45, "spin": "up", "filling": 1.0, "share_on_the_near_atoms": 0.9, "largest_shares": {"N268": 0.45, "O143": 0.28, "O203": 0.07}}, {"eV": -0.12, "spin": "up", "filling": 1.0, "share_on_the_near_atoms": 0.93, "largest_shares": {"N268": 0.47, "O143": 0.32}}, {"eV": 3.32, "spin": "down", "filling": 0.0, "share_on_the_near_atoms": 0.92, "largest_shares": {"N268": 0.46, "O143": 0.19, "Hf7": 0.12}}, {"eV": 3.6, "spin": "down", "filling": 0.0, "share_on_the_near_atoms": 0.94, "largest_shares": {"N268": 0.47, "O143": 0.21, "Hf7": 0.1}}, {"eV": 4.58, "spin": "up", "filling": 0.0, "share_on_the_near_atoms": 0.46, "largest_shares": {"Hf2": 0.28, "Hf10": 0.13, "O96": 0.05, "O193": 0.04}}], "included_correction_for_periodic_images_eV": 0.4, "near_atoms_angstrom": {"N268": [0.85, -0.46, -0.57], "Hf7": [1.44, 1.2, 0.78], "O143": [1.22, -1.63, -0.65], "O203": [-1.76, -0.48, -1.47], "Hf4": [-2.36, -0.03, 0.33], "O99": [0.18, 0.62, 2.31], "O126": [-1.8, -1.87, 0.98], "O119": [2.27, -0.58, 1.71], "O125": [0.29, 2.8, 0.89], "O120": [-2.29, 1.53, 1.71], "O209": [-2.62, 1.87, -0.73], "O258": [2.51, 2.02, -0.84], "O102": [0.85, -2.82, 1.79], "Hf18": [0.76, -1.16, 3.3], "Hf2": [2.83, -2.26, 0.73], "Hf8": [-0.89, -3.69, 0.71], "O230": [2.99, -0.62, -2.58], "O234": [-0.06, -4.79, -0.94], "O95": [-2.05, -4.01, 2.36], "O212": [-2.67, -4.47, -0.28], "O113": [-0.08, -5.4, 1.59]}}, "change of HSE06's formation energy in a cell of twice the area, eV": -0.23, "higher_forms_without_the_electronic_search": {"r²SCAN": [{"eV_higher": 0.04, "net_spin_moment_mu_B": 2, "new_bonds_angstrom": {"Hf2–O96": 2.18, "Hf2–N268": 2.25, "Hf7–O143": 2.17, "O143–N268": 1.24}, "broken_bonds_angstrom": {"Hf2–O143": 3.11, "Hf8–O143": 3.93}}, {"eV_higher": 0.2, "net_spin_moment_mu_B": 2, "new_bonds_angstrom": {"Hf2–O234": 2.27, "Hf2–N268": 2.43, "Hf4–O143": 2.28, "Hf7–O143": 2.2, "O143–N268": 1.26}, "broken_bonds_angstrom": {"Hf2–O143": 3.56, "Hf3–O234": 3.9, "Hf8–O143": 4.16}}, {"eV_higher": 0.26, "net_spin_moment_mu_B": 2, "new_bonds_angstrom": {"Hf2–O234": 2.24, "Hf3–O216": 2.83, "Hf4–N268": 2.28, "Hf7–O143": 2.28, "Hf7–N268": 2.28, "O143–N268": 1.25}, "broken_bonds_angstrom": {"Hf3–O234": 3.97, "Hf8–O143": 3.79}}, {"eV_higher": 0.57, "net_spin_moment_mu_B": 0, "new_bonds_angstrom": {"Hf2–O96": 2.1, "Hf4–N268": 2.39, "Hf7–N268": 2.27, "O143–N268": 1.23}}, {"eV_higher": 0.72, "net_spin_moment_mu_B": 0, "new_bonds_angstrom": {"Hf2–O230": 2.61, "Hf2–O234": 2.35, "Hf4–N268": 2.3, "Hf7–N268": 2.23, "O143–N268": 1.23}, "broken_bonds_angstrom": {"Hf3–O234": 3.65, "Hf8–O143": 2.85}}]}}, {"charge": "+2", "formation_energy_eV": {"HSE06": 0.55, "HISS": -0.45, "r²SCAN": 2.15}, "in_HSE06": {"net_spin_moment_mu_B": 1, "atoms": [{"atom": "N268", "bonds_angstrom": {"O143": 1.317, "Hf7": 2.151, "Hf2": 2.173}, "bond_angles_degrees": [69.8, 103.1, 154.1], "iao_charge": -0.32}, {"atom": "O143", "bonds_angstrom": {"N268": 1.317, "Hf7": 2.098, "Hf4": 2.156}, "bond_angles_degrees": [74.2, 130.9, 142.3], "iao_charge": -0.32, "iao_charge_in_the_clean_stack": -0.7}, {"atom": "Hf2", "bonds_angstrom": {"O123": 2.005, "O119": 2.097, "O193": 2.137, "O102": 2.167, "N268": 2.173, "O234": 2.417, "O230": 2.798}, "iao_charge": 1.61, "iao_charge_in_the_clean_stack": 1.58}, {"atom": "Hf3", "bonds_angstrom": {"O204": 1.949, "O125": 1.956, "O207": 1.995, "O243": 2.208, "O113": 2.342, "O107": 2.709}, "iao_charge": 1.64, "iao_charge_in_the_clean_stack": 1.65}, {"atom": "O234", "bonds_angstrom": {"Si164": 1.649, "Hf8": 2.119, "Hf2": 2.417}, "bond_angles_degrees": [96.8, 117.5, 144.0], "iao_charge": -0.88, "iao_charge_in_the_clean_stack": -0.87}, {"atom": "Hf8", "bonds_angstrom": {"O126": 1.999, "O95": 2.044, "O113": 2.065, "O234": 2.119, "O102": 2.128, "O212": 2.129}, "iao_charge": 1.56, "iao_charge_in_the_clean_stack": 1.6}], "new_bonds_angstrom": {"Hf2–O234": 2.42, "Hf2–N268": 2.17, "Hf4–O143": 2.16, "Hf7–O143": 2.1, "Hf7–N268": 2.15, "O143–N268": 1.32}, "broken_bonds_angstrom": {"Hf2–O143": 3.41, "Hf3–O234": 3.84, "Hf8–O143": 4.03}, "largest_move_of_a_host_atom_angstrom": {"within 5 Å": 3.05, "beyond": 1.11}, "hirshfeld_spins": {"N268": 0.58, "O143": 0.26}, "hyperfine_couplings_MHz": [{"atom": "O143", "isotope": "O-17", "isotropic": -37.1, "principal_values": [-131.0, 8.0, 11.6]}, {"atom": "N268", "isotope": "N-14", "isotropic": 40.2, "principal_values": [4.0, 7.9, 108.6]}, {"atom": "O230", "isotope": "O-17", "isotropic": -17.8, "principal_values": [-24.7, -14.4, -14.4]}, {"atom": "O119", "isotope": "O-17", "isotropic": -7.9, "principal_values": [-17.8, -3.0, -2.9]}], "localised_orbitals": [{"eV": -0.01, "spin": "up", "filling": 1.0, "share_on_the_near_atoms": 0.54, "largest_shares": {"N268": 0.29, "O143": 0.13, "O241": 0.06, "O191": 0.05}}, {"eV": 0.1, "spin": "up", "filling": 1.0, "share_on_the_near_atoms": 0.94, "largest_shares": {"N268": 0.47, "O143": 0.28}}, {"eV": 0.32, "spin": "down", "filling": 1.0, "share_on_the_near_atoms": 0.9, "largest_shares": {"N268": 0.47, "O143": 0.19, "Hf7": 0.09}}, {"eV": 3.49, "spin": "down", "filling": 0.0, "share_on_the_near_atoms": 0.95, "largest_shares": {"N268": 0.46, "O143": 0.21, "Hf2": 0.11}}], "included_correction_for_periodic_images_eV": 0.23, "near_atoms_angstrom": {"O143": [-0.24, 0.21, -0.11], "N268": [0.73, -0.65, -0.34], "Hf7": [1.47, 1.01, 0.82], "Hf4": [-2.35, -0.09, 0.19], "O99": [0.4, 0.65, 2.54], "O203": [-2.04, -0.71, -1.65], "O126": [-1.9, -1.9, 1.0], "O125": [0.41, 2.75, 1.01], "O119": [2.34, -0.82, 1.68], "Hf2": [2.08, -2.26, 0.18], "O120": [-2.24, 1.49, 1.69], "O258": [2.48, 2.03, -0.75], "O209": [-2.66, 1.82, -0.78], "O102": [0.72, -2.8, 1.78], "O230": [2.61, -0.92, -2.22], "O234": [0.3, -3.46, -0.91], "Hf18": [0.82, -1.19, 3.35], "O207": [0.46, 3.27, -1.77], "Hf8": [-0.96, -3.65, 0.78], "Hf3": [0.18, 4.35, -0.11], "O193": [4.05, -1.58, -0.32], "Si164": [-0.34, -3.85, -2.38], "O107": [-1.6, 4.03, 1.91], "O243": [-1.95, 4.49, -0.68], "O123": [2.75, -4.06, 0.78], "O95": [-2.01, -3.99, 2.5], "O212": [-2.63, -4.51, -0.23], "O204": [1.99, 5.06, -0.29], "O113": [-0.15, -5.44, 1.41]}}, "change of HSE06's formation energy in a cell of twice the area, eV": -0.05, "higher_forms_without_the_electronic_search": {"HSE06": [{"eV_higher": 0.08, "net_spin_moment_mu_B": 1, "new_bonds_angstrom": {"Hf2–O234": 2.33, "Hf4–N268": 2.13, "Hf7–O143": 2.16, "Hf7–N268": 2.07, "O143–N268": 1.33}, "broken_bonds_angstrom": {"Hf3–O234": 3.93, "Hf8–O143": 3.69}}, {"eV_higher": 0.18, "net_spin_moment_mu_B": 1, "new_bonds_angstrom": {"Hf4–N268": 2.35, "Hf7–N268": 2.19, "O143–N268": 1.34}}], "r²SCAN": [{"eV_higher": 0.07, "net_spin_moment_mu_B": 1, "new_bonds_angstrom": {"Hf2–O234": 2.32, "Hf4–N268": 2.12, "Hf7–O143": 2.16, "Hf7–N268": 2.07, "O143–N268": 1.34}, "broken_bonds_angstrom": {"Hf3–O234": 3.94, "Hf8–O143": 3.69}}, {"eV_higher": 0.18, "net_spin_moment_mu_B": 1, "new_bonds_angstrom": {"Hf4–N268": 2.36, "Hf7–N268": 2.19, "O143–N268": 1.35}}, {"eV_higher": 1.04, "net_spin_moment_mu_B": 1, "new_bonds_angstrom": {"Hf4–N268": 2.19, "Hf7–N268": 2.11, "O99–N268": 1.4}}, {"eV_higher": 1.33, "net_spin_moment_mu_B": 1, "new_bonds_angstrom": {"Hf4–N268": 2.25, "Hf7–N268": 2.34, "O203–N268": 1.39}}]}}, {"charge": "+1", "formation_energy_eV": {"HSE06": 3.01, "HISS": 2.68, "r²SCAN": 3.81}, "in_HSE06": {"net_spin_moment_mu_B": 0, "atoms": [{"atom": "N268", "bonds_angstrom": {"O143": 1.451, "Hf7": 2.045, "Hf4": 2.244}, "bond_angles_degrees": [103.9, 111.3, 144.2], "iao_charge": -0.58}], "new_bonds_angstrom": {"Hf4–N268": 2.24, "Hf7–N268": 2.04, "O143–N268": 1.45}, "largest_move_of_a_host_atom_angstrom": {"within 5 Å": 0.86, "beyond": 0.28}, "localised_orbitals": [{"eV": 0.05, "spin": "both", "filling": 1.0, "share_on_the_near_atoms": 0.87, "largest_shares": {"N268": 0.41, "O143": 0.2}}, {"eV": 1.13, "spin": "both", "filling": 1.0, "share_on_the_near_atoms": 0.96, "largest_shares": {"N268": 0.53, "O143": 0.2}}, {"eV": 5.22, "spin": "both", "filling": 0.0, "share_on_the_near_atoms": 0.78, "largest_shares": {"Hf4": 0.25, "Hf7": 0.13, "N268": 0.12, "O143": 0.06}}], "included_correction_for_periodic_images_eV": 0.06, "near_atoms_angstrom": {"N268": [0.27, -0.51, -0.02], "Hf7": [1.38, 1.0, 0.81], "Hf4": [-1.92, -0.05, 0.07], "O143": [0.32, -1.87, -0.51], "O203": [-1.93, -0.49, -1.81], "O99": [0.45, 0.73, 2.63], "O125": [0.27, 2.68, 0.9], "O126": [-2.04, -1.89, 0.88], "O119": [2.38, -0.74, 1.71], "Hf2": [2.18, -2.2, 0.33], "O120": [-2.19, 1.48, 1.68], "O258": [2.45, 1.99, -0.75], "O209": [-2.56, 1.86, -0.77], "O102": [0.74, -2.79, 1.86], "O230": [2.59, -0.81, -2.15], "Hf18": [0.82, -1.16, 3.34], "Hf8": [-0.9, -3.57, 0.63]}}, "change of HSE06's formation energy in a cell of twice the area, eV": -0.03, "higher_forms_without_the_electronic_search": {"r²SCAN": [{"eV_higher": 0.24, "net_spin_moment_mu_B": 0, "new_bonds_angstrom": {"Hf4–N268": 2.18, "Hf7–N268": 2.11, "O99–N268": 1.52}}, {"eV_higher": 0.44, "net_spin_moment_mu_B": 2, "new_bonds_angstrom": {"Hf4–N268": 2.18, "Hf7–N268": 2.14}}]}}, {"charge": "0", "formation_energy_eV": {"HSE06": 5.67, "HISS": 5.75, "r²SCAN": 5.58}, "in_HSE06": {"net_spin_moment_mu_B": 1, "atoms": [{"atom": "N268", "bonds_angstrom": {"Hf7": 2.003, "Hf4": 2.037}, "bond_angles_degrees": [132.4], "iao_charge": -0.63}], "new_bonds_angstrom": {"Hf4–N268": 2.04, "Hf7–N268": 2.0}, "largest_move_of_a_host_atom_angstrom": {"within 5 Å": 0.13, "beyond": 0.09}, "hirshfeld_spins": {"N268": 0.75}, "hyperfine_couplings_MHz": [{"atom": "N268", "isotope": "N-14", "isotropic": 27.5, "principal_values": [-10.0, -7.7, 100.3]}, {"atom": "O99", "isotope": "O-17", "isotropic": -15.3, "principal_values": [-37.8, -4.2, -3.9]}, {"atom": "O203", "isotope": "O-17", "isotropic": -14.9, "principal_values": [-29.1, -8.0, -7.7]}, {"atom": "Hf4", "isotope": "Hf-177", "isotropic": -25.0, "principal_values": [-27.2, -26.7, -21.1]}], "localised_orbitals": [{"eV": 0.15, "spin": "up", "filling": 1.0, "share_on_the_near_atoms": 0.74, "largest_shares": {"N268": 0.34, "O203": 0.22, "O99": 0.09}}, {"eV": 0.21, "spin": "down", "filling": 1.0, "share_on_the_near_atoms": 0.73, "largest_shares": {"N268": 0.38, "O203": 0.16, "O137": 0.1}}, {"eV": 0.78, "spin": "up", "filling": 1.0, "share_on_the_near_atoms": 0.91, "largest_shares": {"N268": 0.59, "O143": 0.13}}, {"eV": 1.18, "spin": "down", "filling": 1.0, "share_on_the_near_atoms": 0.94, "largest_shares": {"N268": 0.64}}, {"eV": 3.69, "spin": "down", "filling": 0.0, "share_on_the_near_atoms": 0.95, "largest_shares": {"N268": 0.63}}], "included_correction_for_periodic_images_eV": 0.0, "near_atoms_angstrom": {"N268": [0.0, 0.0, 0.0], "Hf7": [1.38, 1.2, 0.81], "Hf4": [-2.03, -0.07, 0.15], "O203": [-1.98, -0.58, -1.73], "O99": [0.37, 0.76, 2.57], "O143": [0.65, -2.75, -0.6], "O119": [2.31, -0.63, 1.65], "O126": [-1.95, -1.98, 0.87], "O125": [0.37, 2.93, 1.01], "O120": [-2.21, 1.56, 1.7], "Hf2": [2.21, -2.29, 0.36], "O209": [-2.62, 1.82, -0.77], "O258": [2.46, 2.03, -0.78], "O102": [0.79, -2.77, 1.93], "O230": [2.65, -0.79, -2.17], "Hf18": [0.83, -1.11, 3.3], "Hf8": [-0.79, -3.64, 0.5]}}, "change of HSE06's formation energy in a cell of twice the area, eV": 0.0}, {"charge": "−1", "formation_energy_eV": {"HSE06": 8.15, "HISS": 9.0, "r²SCAN": 7.31}, "in_HSE06": {"net_spin_moment_mu_B": 0, "atoms": [{"atom": "N268", "bonds_angstrom": {"Hf7": 1.957, "Hf4": 1.971, "Hf2": 2.446}, "bond_angles_degrees": [98.5, 117.2, 134.4], "iao_charge": -0.87}, {"atom": "Hf4", "bonds_angstrom": {"O203": 1.949, "N268": 1.971, "O126": 2.036, "O209": 2.178, "O120": 2.401}, "iao_charge": 1.5, "iao_charge_in_the_clean_stack": 1.6}, {"atom": "O101", "bonds_angstrom": {"Hf14": 2.069, "Hf10": 2.079, "Hf20": 2.089}, "bond_angles_degrees": [109.6, 110.6, 133.1], "iao_charge": -0.77, "iao_charge_in_the_clean_stack": -0.78}, {"atom": "O137", "bonds_angstrom": {"Si180": 1.607, "Hf10": 2.046}, "bond_angles_degrees": [145.4], "iao_charge": -0.88, "iao_charge_in_the_clean_stack": -0.87}], "new_bonds_angstrom": {"Hf2–O230": 2.73, "Hf2–N268": 2.45, "Hf4–N268": 1.97, "Hf7–N268": 1.96}, "broken_bonds_angstrom": {"Hf4–O101": 3.04, "Hf4–O137": 2.93}, "largest_move_of_a_host_atom_angstrom": {"within 5 Å": 0.42, "beyond": 0.2}, "localised_orbitals": [{"eV": 0.37, "spin": "both", "filling": 1.0, "share_on_the_near_atoms": 0.76, "largest_shares": {"N268": 0.42, "Hf4": 0.07}}, {"eV": 1.24, "spin": "both", "filling": 1.0, "share_on_the_near_atoms": 0.87, "largest_shares": {"N268": 0.51, "O143": 0.18}}, {"eV": 1.45, "spin": "both", "filling": 1.0, "share_on_the_near_atoms": 0.94, "largest_shares": {"N268": 0.61}}], "included_correction_for_periodic_images_eV": 0.05, "near_atoms_angstrom": {"N268": [0.37, -0.24, -0.03], "Hf4": [-1.6, -0.09, 0.03], "Hf7": [1.39, 1.17, 0.86], "O203": [-1.99, -0.65, -1.79], "O126": [-1.93, -1.92, 0.87], "O99": [0.45, 0.83, 2.7], "Hf2": [1.96, -2.08, 0.25], "O125": [0.25, 2.83, 0.93], "O119": [2.34, -0.63, 1.75], "O143": [0.51, -2.9, -0.68], "O209": [-2.54, 1.71, -0.74], "O120": [-2.18, 1.52, 1.72], "O258": [2.46, 2.09, -0.72], "O102": [0.71, -2.69, 1.89], "O230": [2.6, -0.9, -2.12], "Hf18": [0.84, -1.08, 3.31], "Hf8": [-0.87, -3.69, 0.49], "O101": [-3.88, -0.54, 2.0], "Si180": [-4.04, 1.32, -1.29], "O137": [-4.42, -0.15, -0.75], "Hf14": [-2.88, -2.17, 2.81], "Hf20": [-3.71, 1.12, 3.26], "Hf10": [-5.37, -1.21, 0.71]}}, "change of HSE06's formation energy in a cell of twice the area, eV": -0.01, "higher_forms_without_the_electronic_search": {"r²SCAN": [{"eV_higher": 1.04, "net_spin_moment_mu_B": 0, "new_bonds_angstrom": {"Hf2–N268": 2.23, "Hf4–O134": 2.43, "Hf4–O143": 2.05, "Hf4–N268": 1.95, "Hf7–N268": 1.96}, "broken_bonds_angstrom": {"Hf4–O101": 4.15, "Hf4–O120": 4.13, "Hf4–O137": 3.7, "Hf4–O209": 3.34}}]}}], "to_add_to_HSE06's_formation_energies_eV": {"with O from monoclinic HfO₂ that is in equilibrium with the element Hf": -5.45}, "charges_tried_and_not_held": {"r²SCAN": {"−2": "an electron lay in the stack's own empty states, wholly or in part", "−3": "an electron lay in the stack's own empty states, wholly or in part"}}, "agreement_of_the_functionals": {"formation_energies_of_one_sign": "3 of 7"}, "run_times": ["r²SCAN relaxation in our DFT code (267 atoms): 128 s on 16 vCPUs (AMD EPYC).", "search of the defect's forms with the learned potential PET-MAD, 2 runs (267 atoms): 208 to 263 s each on 16 vCPUs (Intel Xeon).", "r²SCAN single point with a search for lower states in our DFT code (267 atoms): 174 s on 32 vCPUs (AMD EPYC).", "r²SCAN rough single points on the proposed forms in our DFT code, 3 runs (267 atoms): 55 to 266 s each on 16 vCPUs (AMD EPYC, AMD EPYC 9755, Intel Xeon).", "r²SCAN relaxation in our DFT code, 46 runs (267 atoms): 15 to 57 s each on one H100.", "relaxations with a learned potential, and not DFT, 11 runs (267 atoms): 8 to 22 s each on one shared H100.", "r²SCAN single point with a search for lower states in our DFT code, 9 runs (267 atoms): 19 to 37 s each on one H100.", "HSE06 relaxation in our DFT code (267 atoms): 445 s on 32 vCPUs (AMD EPYC).", "HSE06 single point with a search for lower states in our DFT code (267 atoms): 61 s on one H200.", "HSE06 relaxation in our DFT code, 21 runs (267 to 534 atoms): 23 to 211 s each on one H100.", "HSE06 single point with a search for lower states in our DFT code, 18 runs (267 atoms): 56 to 373 s each on one H100.", "HISS single point with a search for lower states in our DFT code, 7 runs (267 atoms): 81 to 219 s each on one H100.", "HISS single point with a search for lower states in our DFT code (267 atoms): 89 s on one H200.", "TASK single point with a search for lower states in our DFT code, 7 runs (267 atoms): 19 to 45 s each on one H100.", "TASK single point with a search for lower states in our DFT code (267 atoms): 20 s on one H200."]}